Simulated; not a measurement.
{"formula": "Sc2ZnGa2", "space_group": "C2/m", "property": "magnetic ground state among collinear orders", "method": {"name": "r²SCAN", "program": "dft", "known_error": "On metals with no moment on V to Ni or in an f shell in our tests, it told rightly whether a magnet has a net moment or is an antiferromagnet in 4 of 7, gave moments to 7 of 18 that have no magnetic order, and made weak magnets' moments several times too large. Its competing phases and elements may have used any of our builds. Put on one zero, their energies agreed within 0.13 meV per atom in nine of ten, but about one magnetic run in fifty ended in another state."}, "notes": ["The moments are spins alone, and a site's is that within a sphere whose radius is about 0.4 of its atom's shortest bond.", "A label such as Sc1 counts that element's sites, in the structure's order.", "The polarisation is averaged over about 0.1 eV."], "caution": "Some of these results are doubtful; see the notes after them.", "values": {"magnetic_order": "ferromagnetic", "kind_of_order_is_decided_in_this_method": false, "net_moment_μB_per_formula_unit": 0.55, "magnetisation_T": 0.07, "site_moments_μB": {"Sc1": 0.11, "Sc2": 0.18}, "spin_polarisation_at_fermi_level_percent": 27, "list_of_orders": [{"order": "spins opposed in none of the Sc2–Sc2 pairs at 3.24 Å and all at 7.61 Å", "energy_meV_per_magnetic_atom": -0.1}, {"order": "parallel spins", "energy_meV_per_magnetic_atom": 0}, {"order": "parallel spins on Sc2 with the smaller Sc2 opposed (0.2 μB on only half of the Sc)", "energy_meV_per_magnetic_atom": 5.4}, {"order": "no moments", "energy_meV_per_magnetic_atom": 12.0}]}, "structure": {"cell": {"a": 10.117, "b": 4.168, "c": 9.779, "beta": 117.11}, "sites": [["Sc", "4i", 0.0098, 0, 0.327], ["Sc", "4i", 0.1797, 0, 0.0953], ["Zn", "4i", 0.2781, 0, 0.6559], ["Ga", "4i", 0.3613, 0, 0.43], ["Ga", "4i", 0.4727, 0, 0.1156]], "relaxed_in": "r²SCAN", "starting_structure": "a calculated one from the Alexandria database"}, "ground_state": {"method": "r²SCAN", "program": "dft", "energy_above_hull_meV_per_atom": 32}, "notes_on_the_results": {"notes": ["By their coarse meshes of k-points, the list's energies can be several meV off.", "The magnetic order is undecided, since the lowest states are too close to rank with confidence. One of them has opposed spins and no net moment, and the values are for another. DFT often gives a metal weak moments that the real one lacks, so this one's may not be real.", "This is the lowest state found from 14 collinear starts. The list's distances and energies, per Sc, are from rougher runs with fewer k-points, on the structure relaxed from parallel spins. With the full k-points, and relaxed only where that promised a gain, the best other state lies 1.0 meV per Sc higher."]}}